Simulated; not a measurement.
{"formula": "NaCaFeH6", "space_group": "F-43m", "property": "band gap", "method": {"name": "HSE06, without phonons or spin–orbit coupling", "program": "dft", "known_error": "In our tests on 44 magnetic insulators of 3d metals, HSE06 missed the measured gap, mostly an edge of absorption, by 0.7 eV on average, and was usually too wide."}, "notes": ["Whether the gap is direct is judged in the zone of the magnetic cell, which is twice as large as the crystal's primitive cell and folds its bands.", "HSE06 can open a false gap in a magnetic chalcogenide, pnictide or intermetallic compound of V, Cr, Fe, Co or Ni that is really a metal, or make a real gap far too wide: in one of our tests three times the measured one.", "Excitations within a partly filled d shell can absorb light far below this gap.", "The remaining notes are on the crystal's structure and ground state.", "r²SCAN can choose the wrong magnetic order, or give one to a crystal that really has none.", "r²SCAN puts the magnetic metals Cr, Fe and Co too low in energy beside many of their compounds, so this crystal's energy above the hull may be too high."], "caution": "The crystal's structure or ground state is in some doubt; see the notes after the results.", "structure": {"cell": {"a": 7.029}, "sites": [["Na", "4a", 0, 0, 0], ["Ca", "4b", 0.5, 0.5, 0.5], ["Fe", "4c", 0.25, 0.25, 0.25], ["H", "24g", 0.0251, 0.25, 0.25]], "relaxed_in": "r²SCAN", "starting_structure": "a calculated one, made by putting other elements into a structure from the Materials Project or the Crystallography Open Database and relaxing it with the learned potential PET-OMat"}, "values": {"band_gap_eV": 3.29, "gap_type": "direct", "least_direct_gap_eV": 3.29, "sizes_of_the_largest_moments_within_atomic_spheres_μB": {"Fe": 0.85}}, "ground_state": {"method": "r²SCAN", "program": "dft", "energy_above_hull_meV_per_atom": 45, "band_gap_eV": 1.0, "magnetic_order": "antiferromagnetic"}, "notes_on_the_results": {"notes": ["The remaining notes are on the crystal's structure and ground state.", "In its magnetic order, a distortion strains the crystal by up to 2.3% and shifts atoms by up to 0.04 Å, which is averaged out in the structure that is given."]}, "run_times": {"this_property": ["HSE06 single point with band energies (18 atoms, 75 k-points, bands at 6 k-points, spin-polarised): 61 s on 16 vCPUs (Intel Xeon)."]}}